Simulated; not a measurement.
{"formula": "Ba2Cd2Sb3", "space_group": "C2/m", "property": "infrared spectrum", "method": {"name": "r²SCAN+rVV10, from the harmonic vibrations at Γ and the Born charges, with the response to a field in r²SCAN", "program": "dft", "known_error": "In our tests of r²SCAN on 200 measured infrared and Raman lines of 41 crystals, half of the frequencies were within 1.6% and nine in ten within 7%, soft ones worst, but no intensity was compared with a measurement."}, "notes": ["By symmetry, the optical modes are 14Ag + 7Bg, seen in Raman spectra alone; and 6Au + 12Bu, seen in infrared spectra alone.", "Only a few kinds of bond are examined in naming a mode's motion, so it may also stretch others.", "The lines are at their harmonic, transverse frequencies. Stability away from Γ wasn't calculated. Intensities are areas, averaged over directions and for a mole of the formula as it's written. A relative one has the largest as 100, and is null where symmetry forbids the line. Brackets give the direction of the field that is absorbed. Only the main shares of the kinetic energy are given.", "The values leave out spin–orbit coupling."], "caution": "Some of these results are doubtful; see the notes after them.", "values": {"infrared_active_lines": 18, "strongest_line_cm-1": null}, "structure": {"cell": {"a": 18.131, "b": 4.846, "c": 13.45, "beta": 126.84}, "sites": [["Ba", "4i", 0.1018, 0, 0.4439], ["Ba", "4i", 0.2359, 0, 0.8372], ["Cd", "4i", 0.0908, 0, 0.1529], ["Cd", "4i", 0.4581, 0, 0.1897], ["Sb", "4i", 0.1126, 0, 0.9572], ["Sb", "4i", 0.3454, 0, 0.6971], ["Sb", "4i", 0.4193, 0, 0.375]], "relaxed_in": "r²SCAN+rVV10", "starting_structure": "a measured one from the Crystallography Open Database"}, "ground_state": {"method": "r²SCAN+rVV10", "program": "dft", "energy_above_hull_meV_per_atom": 0, "magnetic_order": "none"}, "notes_on_the_results": {"notes": ["In r²SCAN+rVV10 the least direct gap is only 0.27 eV, under our limit of 0.3 eV, below which the response to a field may not be converged. So the spectrum's numbers are only as calculated, and none but the number of lines counts as a value.", "The second strongest line, at 110 cm⁻¹, is 90% as strong as the strongest, so a small error could make them change places.", "The Born charges, as means over directions and each element's atoms, are 2.59 for Ba, 1.95 for Cd and −3.03 for Sb. A line's dipole needn't follow from the mean Born charges, since their principal values run from 2.08 to 3.43 for Ba, from 1.28 to 2.27 for Cd and from −3.78 to −2.07 for Sb.", "The remaining notes are on the crystal's structure and ground state.", "In r²SCAN+rVV10, a gap as narrow as this crystal's is often half the real one, or less."]}, "run_times": {"this_property": ["r²SCAN+rVV10 finite-difference Γ-point phonons with their ground state (14 atoms, 80 k-points): 8.2 min on 16 vCPUs (Intel Xeon).", "r²SCAN DFPT permittivity and Born charges with their ground state (14 atoms, 80 k-points, further k-points of its own for the field's response): 11 min on 16 vCPUs (Intel Xeon).", "Together these used 5.0 vCPU-hours."]}}